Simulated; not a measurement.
{"property": "core-level binding energies and their shifts (XPS)", "surface": "hydroxylated monoclinic HfO₂(-111), with 2.3 terminal OH and 2.3 bridging OH per nm²", "species": "SiMe2(NMe2)2 (bis(dimethylamino)dimethylsilane), adsorbed whole. 1 of its N is bonded to 1 Hf of the surface. It accepts 1 hydrogen bond.", "structure_from": "r²SCAN+rVV10 in our DFT code relaxed it, after a search with a learned potential. It's the lowest structure found in which the adsorbate stays whole, and its reactions, which may lead lower, weren't searched for. In that functional it lies at -1.40 eV from the clean slab and the free adsorbate.", "series": ["Core levels after adsorption of SiMe2(NMe2)2 on hydroxylated crystalline oxides, changing the oxide", "Core levels after adsorption of SiMe2(NMe2)2 on hydroxylated HfO₂, changing its form and face", "Core levels after adsorption of SiMe2(NMe2)2 on the metals, nitrides and oxides that meet in selective deposition, changing the surface", "Core levels after adsorption of SiMe2(NMe2)2 on monoclinic HfO₂(-111), changing how the surface is ended"], "slab": "The slab was cut from the bulk crystal, with 3 trilayers, of which the lowest is held. Water was split on it, at places that were sought with the learned potential PET-MAD and ranked in r²SCAN+rVV10. Its back has the same ending, which is held too. Here its cell has 30 H, 78 O, 36 Hf, Si, 6 C and 2 N in all, on 1.31 nm², which makes 0.76 of the added species per nm². A terminal OH can lean over to bridge two Hf at almost no change of energy, so an adsorbate can move it. On the like face of ZrO₂ every OH is bridging.", "definition": "A binding energy is the energy that takes one electron out of that atom's core shell, with the other electrons relaxed and the nuclei held, as in the main line of an X-ray photoelectron spectrum (XPS). It counts from the clean face's vacuum level, with the substrate's own lines held where they are on the clean face, as spectra are aligned in practice. A measured spectrum counts from the sample's Fermi level, and so lies several eV lower, so it's the distances between the lines here, the substrate's included, that compare with one. A shift is this line less the other, so that a positive one is a higher binding energy. Its initial-state part is the change in the depth of the shell's Kohn–Sham level without a hole, and its final-state part is the rest, which is negative where the hole is better screened. Satellites, multiplets and vibrations are left out.", "method": "Plane-wave PAW DFT in VASP 6.6.1, in r²SCAN, HSE06 and PBEsol, all on that one structure, with a cutoff of 450 eV, real-space projectors, Gaussian smearing of 0.05 eV, the Γ point, and the Coulomb kernel cut off across the vacuum. The PAW files are H, O, Hf_sv_GW, Si_GW, C and N_GW. Each energy is the difference of two self-consistent total energies, with and without the hole (ΔSCF). The hole is spherical and has no spin, and the rest of the core is frozen. The runs have no spin. The electron leaves the slab. Our own classical correction turns the thin slab, with a hole in every cell, into a thick solid with one hole. It treats the hole as a charge in a layered dielectric (after Komsa and Pasquarello, Phys. Rev. Lett. 110, 095505, 2013), whose permittivity is the slab's own answer to a field in r²SCAN. With a hole the bands' fillings are held, with few or no empty bands, so VASP's warnings of too few bands and of their order are expected. The energy is minimised until a step gains under 3 meV, or for at most 16 steps (twice, if those still gain over 30), in PBEsol from the ground state's orbitals, and then in each other functional from the last one's. That aims at the state which grows out of the ground state, though where the hole pulls an empty level down, electrons can drift into it. Charges are Bader's, from critic2, and count the hole's own. They're only a rough guide to a shift, since a hole makes its atom's basin swell, and the border between two atoms of one element moves easily. So a species' gain of Bader electrons overstates what the hole draws from the slab, most of all where its atom is bonded to the surface. A bond here is a distance within about 0.4 Å of the sum of two covalent radii.", "scale": "The calculation gives only differences, so each functional is made to match one measured line of each element, which no shift depends on: Si 2p3/2 at 107.1 eV in SiH4 gas (our estimate from the 107.3 eV that Ozaki et al., 2016 give for Si 2p, which we take for the doublet's centre); N 1s at 405.52 eV in NH3 gas (as given by Jana and Herbert, 2023); C 1s at 290.84 eV in CH4 gas (as given by Wang and Chong, 2025); Hf 4f7/2 at 14.2 eV from the Fermi level in hafnium (as given by the X-Ray Data Booklet), with HSE06 made to match r²SCAN on HfCl4 gas instead; O 1s at 539.9 eV in H2O gas (as given by Ozaki et al., 2016). ", "known_errors": "Our lab check was on OH, water and small molecules on oxides, half of them on TiO₂. r²SCAN missed 14 measured shifts between two lines of one element in one sample by 0.30 eV on average, or 11% of their mean size (HSE06 by 0.31 eV and PBEsol by 0.29 eV), and by 1.1 at most, and had the right sign in 14 of the 14 of 0.2 eV or more. It missed 4 distances between lines of unlike elements by 0.34 eV on average, or 0.16% (HSE06 by 0.26 eV and PBEsol by 0.53 eV), and by 0.5 at most. That met our own marks. It had no case like this one, with such a species on this sort of substrate, so these values' errors may be larger. A transition metal's own line in a compound is less sure: r²SCAN missed 6 measured shifts of Ti, Cr, Fe and Co between gases by 0.45 eV on average, or 18% (HSE06 by 0.30 eV). The scale of Hf is set in a metallic crystal, and carries over to other materials less well. On such scales r²SCAN's binding energies of gases were off from measurements by -0.1 to +0.1 eV for Sn, -1.2 to -0.3 eV for Ti, -1.1 to -0.3 eV for Cr, +0.3 to +0.4 eV for Fe and +0.2 to +0.9 eV for Co (at most 0.3%), and no other element was tested. A distance between such a line and another element's has that error too, and shifts between like compounds should be surer. On the molecules by which we chose the PAW files, r²SCAN's shifts differed on average from those of all-electron PySCF, whose whole core relaxes, by 0.18 eV for Si (7%; 6 molecules; 0.11 eV in the final-state part alone), 0.04 eV for N (1%; 8 molecules; 0.02 eV in the final-state part alone), 0.05 eV for C (1%; 10 molecules; 0.03 eV in the final-state part alone), 0.04 eV for Hf (2%; 3 molecules; 0.25 eV in the final-state part alone) and 0.03 eV for O (2%; 8 molecules; 0.05 eV in the final-state part alone). In tests on a few insulators and semiconductors, a line moved by 0.03 eV on average and 0.16 at most with the holes twice as far apart, at the same coverage (21 holes, in PBEsol); by 0.03 eV on average and 0.10 at most with a thicker slab (9 holes, in PBEsol); by 0.01 eV on average and 0.08 at most with a finer k-mesh (15 holes, in PBEsol); by 0.03 eV on average and 0.13 at most with a cutoff of 600 eV and exact projectors (9 holes, in r²SCAN). Between our thin slabs of one compound, the distance of the substrate's own lines from each other varies by up to about 0.4 eV (0.7 in SrTiO₃). No shift of a surface species from a free molecule was checked against measurements, and such a one also has the error of the face's vacuum level. The lines are for this coverage, and include the field of the species in the other cells. In three PBEsol tests outside metals, a quarter of the coverage moved a line by 0.14 to 0.37 eV, or 14 to 27% of the species' change to the vacuum level. A line also depends on its structure: bonds 0.02 Å shorter moved one molecule's Hf 4f by 0.22 eV.", "substrate": {"about": "Its own lines are of a hole on one atom near the clean slab's middle, which is only 5 Å under its outermost atoms, moved by their initial-state shifts to the mean of that element's atoms there.", "binding_energy_eV": {"Hf 4f7/2": {"r²SCAN": 21.33, "HSE06": 21.31, "PBEsol": 20.97}, "O 1s": {"r²SCAN": 535.2, "HSE06": 535.2, "PBEsol": 535.35}}, "standard_deviation_of_those_atoms'_levels_in_r²SCAN_eV": {"Hf": 0.05, "O": 0.21}, "electronic_permittivity_in_the_slab's_middle_in_r²SCAN": 4.5, "change_of_the_vacuum_level_from_the_clean_face's_in_r²SCAN_eV": -0.77}, "lines": [{"line": "Si 2p3/2", "atom": "Si1", "which_is": "Si in SiMe2(NMe2)2, bonded to 2 N and 2 C", "atoms_like_it_with_itself": 1, "bond_lengths_ang": {"N": [1.74, 1.81], "C": [1.86, 1.87]}, "height_over_the_clean_face's_outermost_heavy_atom_ang": 2.2, "binding_energy_eV": {"r²SCAN": 106.26, "HSE06": 106.3, "PBEsol": 106.18}, "shifts": [{"from": "free SiMe2(NMe2)2's Si bonded to 2 N and 2 C", "eV": {"r²SCAN": 0.32, "HSE06": 0.33, "PBEsol": 0.28}, "initial-state_part_in_r²SCAN_eV": 1.3, "final-state_part_in_r²SCAN_eV": -0.98}], "in_r²SCAN": {"bader_charge_without_and_with_the_hole_e": [2.91, 2.34], "species'_gain_of_bader_electrons_with_the_hole": 0.11, "correction_for_the_hole's_images_already_included_eV": 2.93}}, {"line": "N 1s", "atom": "N2", "which_is": "N in SiMe2(NMe2)2, bonded to 2 C and Si, and to Hf of the surface", "atoms_like_it_with_itself": 1, "bond_lengths_ang": {"C": [1.49, 1.49], "Si": [1.81], "surface Hf": [2.63]}, "height_over_the_clean_face's_outermost_heavy_atom_ang": 1.1, "binding_energy_eV": {"r²SCAN": 404.07, "HSE06": 404.15, "PBEsol": 404.17}, "shifts": [{"from": "free SiMe2(NMe2)2's N bonded to 2 C and Si", "eV": {"r²SCAN": 0.42, "HSE06": 0.47, "PBEsol": 0.36}, "initial-state_part_in_r²SCAN_eV": 1.82, "final-state_part_in_r²SCAN_eV": -1.4}], "in_r²SCAN": {"bader_charge_without_and_with_the_hole_e": [-1.46, -1.3], "species'_gain_of_bader_electrons_with_the_hole": 0.14, "correction_for_the_hole's_images_already_included_eV": 2.79}}, {"line": "C 1s", "atom": "C3", "which_is": "C in SiMe2(NMe2)2, bonded to 3 H and N", "atoms_like_it_with_itself": 4, "bond_lengths_ang": {"H": [1.09, 1.09, 1.1], "N": [1.49]}, "height_over_the_clean_face's_outermost_heavy_atom_ang": 1.4, "binding_energy_eV": {"r²SCAN": 290.55, "HSE06": 290.59, "PBEsol": 290.48}, "shifts": [{"from": "free SiMe2(NMe2)2's C bonded to 3 H and N", "eV": {"r²SCAN": -0.49, "HSE06": -0.46, "PBEsol": -0.53}, "initial-state_part_in_r²SCAN_eV": 0.76, "final-state_part_in_r²SCAN_eV": -1.25}], "in_r²SCAN": {"bader_charge_without_and_with_the_hole_e": [0.27, -0.82], "species'_gain_of_bader_electrons_with_the_hole": 0.12, "range_of_the_like_atoms'_initial-state_shifts_from_this_one_eV": [-0.11, 0.16], "correction_for_the_hole's_images_already_included_eV": 2.8}}, {"line": "N 1s", "atom": "N4", "which_is": "N in SiMe2(NMe2)2, bonded to 2 C and Si", "atoms_like_it_with_itself": 1, "bond_lengths_ang": {"C": [1.46, 1.46], "Si": [1.74]}, "hydrogen_bonds": ["accepted from O, 2.07 Å from the H"], "height_over_the_clean_face's_outermost_heavy_atom_ang": 1.8, "binding_energy_eV": {"r²SCAN": 403.81, "HSE06": 403.84, "PBEsol": 403.93}, "shifts": [{"from": "free SiMe2(NMe2)2's N bonded to 2 C and Si", "eV": {"r²SCAN": 0.16, "HSE06": 0.16, "PBEsol": 0.12}, "initial-state_part_in_r²SCAN_eV": 1.21, "final-state_part_in_r²SCAN_eV": -1.05}], "in_r²SCAN": {"bader_charge_without_and_with_the_hole_e": [-1.54, -1.33], "species'_gain_of_bader_electrons_with_the_hole": 0.11, "correction_for_the_hole's_images_already_included_eV": 2.87}}, {"line": "C 1s", "atom": "C5", "which_is": "C in SiMe2(NMe2)2, bonded to 3 H and Si", "atoms_like_it_with_itself": 2, "bond_lengths_ang": {"H": [1.09, 1.09, 1.09], "Si": [1.86]}, "height_over_the_clean_face's_outermost_heavy_atom_ang": 2.4, "binding_energy_eV": {"r²SCAN": 289.43, "HSE06": 289.46, "PBEsol": 289.45}, "shifts": [{"from": "free SiMe2(NMe2)2's C bonded to 3 H and Si", "eV": {"r²SCAN": -0.15, "HSE06": -0.13, "PBEsol": -0.19}, "initial-state_part_in_r²SCAN_eV": 0.78, "final-state_part_in_r²SCAN_eV": -0.93}], "in_r²SCAN": {"bader_charge_without_and_with_the_hole_e": [-0.77, -1.41], "species'_gain_of_bader_electrons_with_the_hole": 0.09, "range_of_the_like_atoms'_initial-state_shifts_from_this_one_eV": [0.0, 0.21], "correction_for_the_hole's_images_already_included_eV": 2.93}}, {"line": "Hf 4f7/2", "atom": "Hf6", "which_is": "surface Hf bonded to 6 O, and to N of the species", "atoms_like_it_with_itself": 1, "bond_lengths_ang": {"O": [2.08, 2.09, 2.14, 2.15, 2.16, 2.22], "species N": [2.63]}, "height_over_the_clean_face's_outermost_heavy_atom_ang": -1.5, "binding_energy_eV": {"r²SCAN": 21.57, "HSE06": 21.58, "PBEsol": 21.19}, "shifts": [{"from": "the substrate's own line", "eV": {"r²SCAN": 0.24, "HSE06": 0.27, "PBEsol": 0.21}, "initial-state_part_in_r²SCAN_eV": 0.23, "final-state_part_in_r²SCAN_eV": 0.01}], "in_r²SCAN": {"bader_charge_without_and_with_the_hole_e": [2.66, 2.77], "correction_for_the_hole's_images_already_included_eV": 2.46}}], "agreement_of_the_functionals": {"shifts_whose_sign_they_agree_on": 6, "shifts_whose_sign_they_disagree_on": 0, "their_mean_span": "0.06 eV, or 22% of the shifts' mean size"}, "clean_face's_top_atoms'_binding_energies_in_r²SCAN_eV": ["Hf bonded to 7 O, 1.9 Å deep: 21.28", "Hf bonded to 7 O, 2.2 Å deep: 21.59", "Hf bonded to 6 O, 1.9 Å deep: 21.52"], "structure": {"about": "In Å, with z along the outward normal. The atoms with lines are numbered, and the rest of the species and the slab's nearest atoms follow.", "cell_ang": [[11.87, 0.0, 0.0], [-4.945, 11.033, 0.0], [0.0, 0.0, 26.0]], "atoms": ["Si1 0.00 0.00 0.00", "N2 -0.46 1.32 -1.16", "C3 0.28 2.55 -0.77", "N4 -0.75 -1.51 -0.43", "C5 1.85 -0.17 0.14", "Hf6 0.05 1.11 -3.73", "C -0.62 0.47 1.71", "H -0.33 -0.33 2.40", "H -0.16 1.39 2.07", "H -1.70 0.59 1.79", "H 2.33 0.80 0.27", "H 2.31 -0.66 -0.72", "H 2.06 -0.77 1.03", "C -1.91 1.60 -0.94", "H -2.51 0.71 -1.10", "H -2.08 1.97 0.08", "H -2.24 2.39 -1.62", "H -0.18 3.40 -1.27", "H 1.33 2.50 -1.07", "H 0.22 2.73 0.31", "C -1.75 -2.12 0.44", "C 0.08 -2.52 -1.07", "H -2.45 -1.37 0.83", "H -1.30 -2.65 1.29", "H -2.34 -2.85 -0.13", "H 0.79 -2.06 -1.75", "H -0.57 -3.24 -1.60", "H 0.65 -3.12 -0.35", "H -2.31 -1.22 -1.77", "O 1.34 2.70 -4.08", "O 1.06 0.21 -5.31", "O -0.85 -0.83 -3.58", "O 1.84 0.31 -2.84", "O 3.16 2.61 -2.18", "O -1.71 1.16 -4.99", "O -1.02 3.03 -3.42", "H 2.38 1.04 -2.44", "O -3.15 -1.13 -2.24", "O 1.59 -2.28 -3.97", "O -1.67 -4.41 -3.38", "Hf -0.43 -2.84 -4.13", "O -3.84 4.02 -2.84", "H -3.32 4.78 -2.46", "H 4.03 2.56 -1.76", "H -3.97 -2.58 -2.47", "Hf -2.79 2.99 -4.46", "O -2.55 6.36 -2.20", "O -4.01 1.39 -3.92", "Hf 0.24 4.53 -4.15", "O 0.68 -4.66 -4.19", "Hf -2.92 -0.46 -4.16", "H -1.73 6.31 -1.71"]}, "run_times": ["the ground state of a slab in VASP, in PBEsol and then r²SCAN and then HSE06, with its answer to a field (153 atoms): 4,282 s on 16 vCPUs (Intel Xeon).", "a core hole of a slab in VASP, in PBEsol and then r²SCAN and then HSE06, 6 runs (153 atoms): 2,217 to 4,463 s each on 16 vCPUs (AMD EPYC, Intel Xeon)."]}